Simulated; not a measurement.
{"formula": "RbPrW2O8", "space_group": "C2/c", "property": "effective masses", "method": {"name": "r²SCAN without spin–orbit coupling or phonons, as the bare bands' conductivity masses, averaged over each edge's carriers at 300 K", "program": "Our DFT code and BoltzTraP2 26.3.1"}, "notes": ["A carrier's mass is the harmonic mean over directions.", "The distance to the next band is the least at one k-point, among the states within 0.1 eV of the edge.", "Spin–orbit coupling on its heavy atoms can change the masses markedly.", "Real 4f levels, which are left out, can lie within the gap, and then take the place of a band edge.", "Coordinates of k are in the reciprocal axes of the conventional cell.", "The remaining notes are on the crystal's structure and ground state.", "Pr is calculated as trivalent, with its 4f electrons held in the core, so their moment and levels are left out. Its PAW file is pslibrary's, regenerated with an added f projector that was set by agreement with VASP.", "Pr's filled 4f level can really lie above the anions' bands, and narrow the gap greatly.", "The gap in r²SCAN is usually too narrow, unless a real 4f level lies inside it.", "The ground state's values with spin–orbit coupling are our DFT code's without it, plus the changes that VASP finds in r²SCAN, since our DFT code can't add it with our PAW files that hold 4f electrons in the core."], "caution": "Some of these results are doubtful; see the notes after them.", "structure": {"cell": {"a": 10.87, "b": 10.737, "c": 7.715, "beta": 130.62}, "sites": [["Rb", "4e", 0, 0.1974, 0.25], ["Pr", "4e", 0, 0.7733, 0.25], ["W", "8f", 0.1913, 0.4993, 0.7324], ["O", "8f", 0.0251, 0.3953, 0.9768], ["O", "8f", 0.1332, 0.0743, 0.6924], ["O", "8f", 0.1863, 0.4307, 0.4361], ["O", "8f", 0.2339, 0.1558, 0.1389]], "relaxed_in": "r²SCAN", "starting_structure": "a calculated one from the Alexandria database"}, "values": {"electron_mass_mₑ": 4.3, "electron_masses_by_direction_mₑ": {"at 5° from [10−1]": 3.2, "at 20° from [101]": 3.6, "along b": 9.2}, "electron_density_of_states_mass_mₑ": 6.4, "effective_density_of_conduction_states_at_300_K_per_cm3": 4e+20, "conduction_bottom_at": "near k = (0, 0.5, 0)", "distance_to_the_next_conduction_band_eV": 0.07, "hole_mass_mₑ": 6.1, "hole_masses_by_direction_mₑ": {"at 2° from c": 3.0, "at 2° from the normal to the bc plane": 7.9, "along b": 28}, "hole_density_of_states_mass_mₑ": 13, "effective_density_of_valence_states_at_300_K_per_cm3": 1.1e+21, "valence_top_at": "near k = (0, 0.5, 0)", "distance_to_the_next_valence_band_eV": 0.0}, "ground_state": {"method": "r²SCAN", "program": "our DFT code", "energy_above_hull_meV_per_atom": 0, "magnetic_order_without_4f_moments": "none"}, "notes_on_the_results": {"on_the_method": {"known_error": "We have no test on bands as narrow as its electrons' and holes', whose masses depend strongly on the functional, and whose real carriers often hop as small polarons."}}, "run_times": {"this_property": ["Our DFT code, r²SCAN single point with band energies, 5 runs (24 atoms, 3×3×3 k-mesh): from 10 s (bands at 53 k-points) to 37 s (bands at 320 k-points) on 16 vCPUs (Intel Xeon), summing to 2.2 min.", "Our DFT code, r²SCAN single point with band energies (24 atoms, 3×3×3 k-mesh, bands at 2 k-points): 15 s on 4 vCPUs (Intel Xeon).", "BoltzTraP2, band interpolation and Boltzmann transport (24 atoms, 14 bands, 558 irreducible k-points): 10 s on 4 vCPUs (AMD EPYC).", "Together these used 37 vCPU-minutes."]}}